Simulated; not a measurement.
{"formula": "NiMn2Ti3(PO4)6", "space_group": "R3", "property": "electric field gradients and quadrupole couplings", "method": {"name": "r²SCAN+U (U = 2.4 eV on Ni, 1.7 eV on Mn and 1.4 eV on Ti)", "program": "our DFT code", "known_error": "In our tests on 74 crystals, none a known magnet or with a U, 83 quadrupole couplings lay typically 10% from the measured ones, but small ones can be far off, and in four salts with nearly degenerate d orbitals Fe's Mössbauer splittings were mostly 1.6 to 3 times too large."}, "notes": ["The gradients are for atoms at rest. Vzz is the tensor's principal value of largest size. A coupling is the size of eQVzz/h, for the isotope's tabulated quadrupole moment Q (Stone, IAEA, INDC(NDS)-0833, 2021). A site's number counts its element's sites in the structure's order.", "The gradient at Ni is less sure than the known error says. In our repeats of gradients over 0.3 × 10²¹ V/m² that passed our other checks, our DFT code's and VASP's sizes differed by over a quarter at 17 of 48 sites of Ni and 12 of 44 of Ir, against 4% of all others.", "The gradients are those of the magnetic state, whose order, uneven filling of the orbitals or slight distortion can give a site a gradient or an asymmetry that the structure's symmetry forbids. Where it makes a site's atoms differ, the largest is given. An NQR line leaves out the hyperfine field of that order, which would split it.", "The remaining notes are on the crystal's structure and ground state.", "In our tests on oxides, the gap in r²SCAN with a U missed measured ones by 0.5 eV on average, and was about as often too wide as too narrow.", "r²SCAN+U can choose the wrong magnetic order, or give one to a crystal that really has none."], "caution": "The crystal's structure or ground state is in some doubt; see the notes after the results.", "values": {"sites": {"Ni": {"Vzz_1e21_V_per_m2": 0.56, "asymmetry": 0.0, "isotope": "61Ni", "quadrupole_coupling_size_MHz": 2.2, "highest_NQR_line_MHz": 1.1}, "Mn1": {"Vzz_1e21_V_per_m2": -3.05, "asymmetry": 0.0, "Vzz_axis": "along c", "isotope": "55Mn", "quadrupole_coupling_size_MHz": 24.4, "highest_NQR_line_MHz": 7.31}, "Mn2": {"Vzz_1e21_V_per_m2": -4.13, "asymmetry": 0.0, "Vzz_axis": "along c", "isotope": "55Mn", "quadrupole_coupling_size_MHz": 32.9, "highest_NQR_line_MHz": 9.88}, "Ti1": {"Vzz_1e21_V_per_m2": 0.44, "asymmetry": 0.0, "isotope": "49Ti", "quadrupole_coupling_size_MHz": 2.6, "highest_NQR_line_MHz": 0.558}, "Ti2": {"Vzz_1e21_V_per_m2": 0.51, "asymmetry": 0.0, "isotope": "49Ti", "quadrupole_coupling_size_MHz": 3.04, "highest_NQR_line_MHz": 0.652}, "Ti3": {"Vzz_1e21_V_per_m2": 0.121, "asymmetry": 0.0, "isotope": "49Ti", "quadrupole_coupling_size_MHz": 0.725, "highest_NQR_line_MHz": 0.155}, "P1": {"Vzz_1e21_V_per_m2": -3.49, "asymmetry": 0.27}, "P2": {"Vzz_1e21_V_per_m2": -2.39, "asymmetry": 0.74}, "O1": {"Vzz_1e21_V_per_m2": 9.77, "asymmetry": 0.04, "isotope": "17O", "quadrupole_coupling_size_MHz": 6.04, "highest_NQR_line_MHz": 1.81}, "O2": {"Vzz_1e21_V_per_m2": 9.87, "asymmetry": 0.12, "isotope": "17O", "quadrupole_coupling_size_MHz": 6.11, "highest_NQR_line_MHz": 1.83}, "O3": {"Vzz_1e21_V_per_m2": 9.52, "asymmetry": 0.08, "isotope": "17O", "quadrupole_coupling_size_MHz": 5.89, "highest_NQR_line_MHz": 1.77}, "O4": {"Vzz_1e21_V_per_m2": 9.49, "asymmetry": 0.55, "isotope": "17O", "quadrupole_coupling_size_MHz": 5.87, "highest_NQR_line_MHz": 1.67}, "O5": {"Vzz_1e21_V_per_m2": 9.47, "asymmetry": 0.5, "isotope": "17O", "quadrupole_coupling_size_MHz": 5.86, "highest_NQR_line_MHz": 1.68}, "O6": {"Vzz_1e21_V_per_m2": 9.4, "asymmetry": 0.19, "isotope": "17O", "quadrupole_coupling_size_MHz": 5.82, "highest_NQR_line_MHz": 1.73}, "O7": {"Vzz_1e21_V_per_m2": 9.37, "asymmetry": 0.59, "isotope": "17O", "quadrupole_coupling_size_MHz": 5.8, "highest_NQR_line_MHz": 1.64}, "O8": {"Vzz_1e21_V_per_m2": 9.3, "asymmetry": 0.69, "isotope": "17O", "quadrupole_coupling_size_MHz": 5.75, "highest_NQR_line_MHz": 1.6}}}, "structure": {"cell": {"a": 8.566, "c": 20.934}, "sites": [["Ni", "3a", 0, 0, 0.0019], ["Mn", "3a", 0, 0, 0.1403], ["Mn", "3a", 0, 0, 0.6426], ["Ti", "3a", 0, 0, 0.2872], ["Ti", "3a", 0, 0, 0.4977], ["Ti", "3a", 0, 0, 0.7906], ["P", "9b", 0.0003, 0.2932, 0.8961], ["P", "9b", 0.0028, 0.7085, 0.3935], ["O", "9b", -0.0006, 0.1879, 0.8355], ["O", "9b", 0.0035, 0.8117, 0.3331], ["O", "9b", 0.0224, 0.8256, 0.4518], ["O", "9b", 0.0048, 0.1771, 0.5616], ["O", "9b", 0.0292, 0.8339, 0.069], ["O", "9b", 0.1362, 0.4587, 0.6231], ["O", "9b", 0.1736, 0.4804, 0.8888], ["O", "9b", 0.1709, 0.6868, 0.3884]], "relaxed_in": "r²SCAN+U (U = 2.4 eV on Ni, 1.7 eV on Mn and 1.4 eV on Ti)", "starting_structure": "a calculated one from the Materials Project"}, "ground_state": {"method": "r²SCAN+U", "program": "our DFT code", "energy_above_hull_meV_per_atom": 12, "magnetic_order": "ferromagnetic", "kind_of_order_is_decided_in_this_method": false}, "notes_on_the_results": {"notes": ["By Löwdin's projections, Mn1's d orbitals hold 5.17 electrons, and dxy + dx²−y² − (dxz + dyz)/2 − dz² is −0.01, with z along the axis of Vzz; Mn2's d orbitals hold 5.16 electrons, and dxy + dx²−y² − (dxz + dyz)/2 − dz² is −0.02, with z along the axis of Vzz. These counts move charge from anions to cations, so they compare only between sites with like neighbours, and to about 0.03 electron. A positive imbalance makes Vzz more positive, but uneven p orbitals, which aren't counted, often outweigh it.", "The remaining notes are on the crystal's structure and ground state.", "The magnetic order is undecided, since the lowest states are too close to rank with confidence."]}, "run_times": {"this_property": ["Our DFT code, r²SCAN+U single point with electric field gradients (36 atoms, 98 k-points, spin-polarised): 2.1 min on 16 vCPUs (AMD EPYC).", "Our DFT code, r²SCAN+U single point (36 atoms, 98 k-points, spin-polarised): 2.2 min on 16 vCPUs (AMD EPYC).", "Together these used 69 vCPU-minutes."]}}